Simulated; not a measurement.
{"formula": "Fe2TiSi", "space_group": "P4/mmm", "property": "Bader charges", "method": {"name": "r²SCAN, with Bader's analysis of the density", "program": "our DFT code", "known_error": "In our tests on over 100 crystals, our DFT code's and VASP's mean charges of an element differed by 0.01 e in the median, and by about 0.3 e at most, in perchlorates, where our DFT code's match a calculation with all the electrons."}, "notes": ["A Bader charge is not an oxidation state: in a salt it's usually smaller, and in an alloy it also counts how the atoms share the space.", "Our own script averages the atoms' charges, and gives any maximum of the density on a bond between two like atoms of a non-metal or metalloid to those atoms.", "Electrons between the atoms, as in an electride, count as an atom's unless the density has a maximum there.", "The remaining notes are on the crystal's structure and ground state.", "r²SCAN puts the magnetic metals Cr, Fe and Co too low in energy beside many of their compounds, so one that has been made can seem unstable, most of all where that element is among its competing phases."], "caution": "The crystal's structure or ground state is in some doubt; see the notes after the results.", "values": {"mean_charges_e": {"Fe": -0.62, "Ti": 1.34, "Si": -0.1}, "mean_basin_volumes_Å3": {"Fe": 12.2, "Ti": 8.4, "Si": 12.3}}, "structure": {"cell": {"a": 3.951, "c": 2.893}, "sites": [["Fe", "2e", 0, 0.5, 0.5], ["Ti", "1a", 0, 0, 0], ["Si", "1c", 0.5, 0.5, 0]], "relaxed_in": "r²SCAN", "starting_structure": "a calculated one from the Open Quantum Materials Database"}, "ground_state": {"method": "r²SCAN", "program": "our DFT code", "energy_above_hull_meV_per_atom": 114, "magnetic_order": "none"}, "notes_on_the_results": {"notes": ["The remaining notes are on the crystal's structure and ground state.", "The crystal lies 114 meV per atom above another structure of this formula, one from the Materials Project in space group Fm-3m.", "The ground state's bands, in r²SCAN, touch or overlap only slightly, and that functional can close a real gap."]}, "run_times": {"this_property": ["Our DFT code, r²SCAN single point with Bader charges (4 atoms, 4,608 k-points): 32 s on 4 vCPUs (Intel Xeon)."]}}